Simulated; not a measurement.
{"formula": "Ca3CeTi4O12", "space_group": "Pm", "property": "magnetic ground state among collinear orders", "method": {"name": "r²SCAN+U (U = 1 eV on Ce and 1.4 eV on Ti)", "program": "dft", "known_error": "On oxides and halides of Ce and uranium we have tested it on only two measured magnets, which are too few to give its error."}, "notes": ["The moments are spins alone, and a site's is that within a sphere whose radius is about 0.4 of its atom's shortest bond.", "A label such as Ti1 counts that element's sites, in the structure's order.", "The polarisation is averaged over about 0.1 eV, and is negative since it favours the spin of the negative moments.", "The electrons with a U may settle in several states, and this is the lowest that a search found in this cell. The moment on Ce is the spin alone, without the orbital moment, which opposes the spin and is usually larger."], "caution": "Some of these results are doubtful; see the notes after them.", "values": {"magnetic_order": "ferrimagnetic", "kind_of_order_is_decided_in_this_method": true, "net_moment_μB_per_formula_unit": 0.0, "site_moments_μB": {"Ce": 0.89, "Ti1": -0.18, "Ti2": -0.19}, "spin_polarisation_at_fermi_level_percent": -98, "whole_band_gap_of_the_insulating_spin_eV": 0.98, "list_of_orders": [{"order": "the ground state's order (spins opposed in none of the Ti1–Ti1 pairs at 5.42 Å, none of the Ti2–Ti2 pairs at 5.42 Å, none of the Ce–Ce pairs at 5.42 Å, none at 5.49 Å, all of the Ce–Ti2 pairs at 3.20 Å and all of the Ce–Ti1 pairs at 3.32 Å)", "energy_meV_per_magnetic_atom": 0}, {"order": "parallel spins", "energy_meV_per_magnetic_atom": 27}, {"order": "spins opposed in all of the Ti2–Ti2 pairs at 5.42 Å, all of the Ce–Ce pairs at 5.42 Å, all at 5.49 Å and all of the Ce–Ti2 pairs at 3.20 Å (0.2 μB on only half of the Ti)", "energy_meV_per_magnetic_atom": 30}]}, "structure": {"cell": {"a": 5.416, "b": 7.705, "c": 5.488, "beta": 90.13}, "sites": [["Ca", "1a", 0, 0, 0], ["Ca", "1a", 0.4843, 0, 0.5053], ["Ca", "1b", 0.5013, 0.5, 0.5873], ["Ce", "1b", 0.9855, 0.5, 0.0837], ["Ti", "2c", 0.4916, 0.2453, 0.0447], ["Ti", "2c", 0.9931, 0.2461, 0.5446], ["O", "1a", 0.57, 0, 0.0709], ["O", "1a", 0.914, 0, 0.5604], ["O", "1b", 0.0701, 0.5, 0.5354], ["O", "1b", 0.4225, 0.5, 0.0225], ["O", "2c", 0.1979, 0.2127, 0.2516], ["O", "2c", 0.2822, 0.2081, 0.7563], ["O", "2c", 0.7023, 0.2944, 0.3332], ["O", "2c", 0.7825, 0.2858, 0.8346]], "relaxed_in": "r²SCAN+U (U = 1 eV on Ce and 1.4 eV on Ti)", "starting_structure": "a guess, made by putting other elements into another crystal's structure, and relaxing or resizing it with learned potentials"}, "ground_state": {"method": "r²SCAN+U", "program": "dft", "energy_above_hull_meV_per_atom": 0}, "notes_on_the_results": {"notes": ["By their coarse meshes of k-points, the list's energies can be several meV off.", "The pairs of Ti spins that O bridges at over 140° are Ti–O–Ti at 3.78 to 3.93 Å (152 to 157°). The sites' moments are cancelled by an opposed spin that is spread over the other atoms and between them.", "This is the lowest state found from 38 collinear starts. The list's distances and energies, per Ce, are from rougher runs with fewer k-points, on the structure relaxed from parallel spins. With the full k-points, and relaxed only where that promised a gain, this state lies 25 meV per Ce below parallel spins. The list leaves out further states, from +35 up.", "The ground state's Fermi level lies about 1.0 eV above a gap of about 2.5 eV, with 2 electrons between them for every 20 atoms. It is a half-metal, with its gap in the spin of the positive moments.", "The crystal comes out as a metal with its U, which suits insulators: a U favours moments, and an order of charges or orbitals that would open a gap can be missed."]}}